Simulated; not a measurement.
{"formula": "SrNi3", "space_group": "Pmmn", "property": "orbital make-up of the electronic states", "method": {"name": "r²SCAN, with Löwdin's projections of the states", "program": "our DFT code", "known_error": "In our tests on 61 crystals, our DFT code and VASP agreed within 0.05 eV on a centre and 1 point on a share nine times in ten, but another choice of orbitals often changes a share by 10 to 60% of itself, and typically moves a centre by 0.1 eV, or by 0.3 for an early metal's d and 0.7 for a metal's p."}, "notes": ["Our DFT code projects the states on free atoms' orbitals, made orthogonal by Löwdin's method, and our own script averages over energy, so counts and shares are approximate.", "A shell's centre is the mean energy of the middle 80% of its filled states, over all its element's atoms, and its marks are the means around their 10% and 90% points. Its count includes its share of the bonds, so a formally empty shell has one too.", "Energies are from the Fermi level, and states are counted down to −12 eV. A shell may have gaps between its marks, so its centre is a mean and needn't be a level. Weight in a distant band can pull a mark far out, and the centre too.", "Densities of states are of both spins, and are converged to about 5%, except beside narrow peaks and in dips. Those at the Fermi level are averaged over about 0.1 eV, so beside a steep edge they take in its tail.", "The rest of the states lies in shells that aren't named, such as most elements' outer s, or in no orbital, as between the atoms. Most metals' empty p shells aren't projected on, so their neighbours' counts and shares take in part of that weight.", "The empty d shell of Sr is projected on for the shares, and not for the counts.", "The d shell of Sr is wide enough to take in part of the neighbours' states, so its weight at the Fermi level can be too high.", "The remaining notes are on the crystal's structure and ground state.", "r²SCAN can give a metal moments that are too large, or that the real one lacks, and can choose the wrong order."], "caution": "The crystal's structure or ground state is in some doubt; see the notes after the results.", "values": {"filled_shells": {"Ni 3d": {"electrons_per_atom": 8.9, "centre_eV": -1.85, "lower_mark_eV": -3.4, "upper_mark_eV": -0.5}}, "states_at_the_fermi_level_per_eV_per_atom": 0.68, "mean_states_per_eV_per_atom_in_ranges_from_the_fermi_level": {"−1.5 to 0 eV": 1.97, "−0.3 to 0 eV": 1.22, "0 to 0.3 eV": 0.73, "0 to 1.5 eV": 0.57}, "shares_at_the_fermi_level_percent": {"Ni 3d": 81, "Sr 4d": 7, "the rest": 13}, "states_at_the_fermi_level_per_eV_per_atom_of_its_element": {"Sr 4d": 0.18, "Ni 3d": 0.73}}, "structure": {"origin_choice": 2, "cell": {"a": 4.011, "b": 6.628, "c": 5.474}, "sites": [["Sr", "2a", 0.25, 0.25, 0.1053], ["Ni", "2b", 0.25, 0.75, 0.402], ["Ni", "4e", 0.25, 0.0652, 0.5871]], "relaxed_in": "r²SCAN", "starting_structure": "a calculated one from the Alexandria database"}, "ground_state": {"method": "r²SCAN", "program": "our DFT code", "energy_above_hull_meV_per_atom": 33, "magnetic_order": "ferromagnetic", "kind_of_order_is_decided_in_this_method": false}, "notes_on_the_results": {"notes": ["Within 1.5 eV of the Fermi level the density of states, per eV and atom and averaged over about 0.1 eV, is highest (3.05) at −1.00 eV. It stays above half of that from −2.83 to −0.73 eV, which reaches beyond those 1.5 eV. Within 1.5 eV of the Fermi level it is lowest (0.45) at +0.90 eV.", "The remaining notes are on the crystal's structure and ground state.", "Another structure of this formula, one from Alexandria in space group P6_3/mmc, lies 6 meV per atom below the crystal.", "The magnetic order is undecided, since the lowest states are too close to rank with confidence."]}, "run_times": {"this_property": ["Our DFT code, r²SCAN single point with density of states, 2 runs (8 atoms, 378 k-points, 1,920-point k-mesh for the density of states, spin-polarised): 1.8 to 2.3 min each on 16 vCPUs (Intel Xeon).", "Of these, the runs added for the analysis of the shells (methods run: r²SCAN) used 37 vCPU-minutes.", "Of these, the runs added for the analysis of the Fermi level (methods run: r²SCAN) used 28 vCPU-minutes.", "A calculation may also rest on runs that weren't added for it."]}}